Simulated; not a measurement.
{"formula": "LiYbAlCl6", "space_group": "P-31c", "property": "orbital make-up of the electronic states", "method": {"name": "r²SCAN, with Löwdin's projections of the states", "program": "our DFT code", "known_error": "In our tests on 61 crystals, our DFT code and VASP agreed within 0.05 eV on a centre and 1 point on a share nine times in ten, but another choice of orbitals often changes a share by 10 to 60% of itself, and typically moves a centre by 0.1 eV, or by 0.3 for an early metal's d and 0.7 for a metal's p."}, "notes": ["Our DFT code projects the states on free atoms' orbitals, made orthogonal by Löwdin's method, and our own script averages over energy, so counts and shares are approximate.", "A shell's centre is the mean energy of the middle 80% of its filled states, over all its element's atoms, and its marks are the means around their 10% and 90% points. Its count includes its share of the bonds, so a formally empty shell has one too.", "Energies are from the valence-band top, and states are counted down to −12 eV, or −17 for Yb 5d, Al 3p and Cl 3p. A shell may have gaps between its marks, so its centre is a mean and needn't be a level. Weight in a distant band can pull a mark far out, and the centre too.", "The shares of the highest filled and the lowest empty state are means over any states that are degenerate with them. Those within 0.3 eV can differ, since a flatter band nearby can outweigh that state.", "The d shell of Yb is wide enough to take in part of the neighbours' states, so its weight in the filled states can be too high.", "These states are calculated without spin–orbit coupling, which would split Yb 4f.", "The remaining notes are on the crystal's structure and ground state.", "r²SCAN binds trivalent Yb too weakly, by about 0.6 eV for each Yb atom beyond its usual error, and divalent YbCl₂ by 0.4, in our tests against measurement.", "r²SCAN puts ytterbium's filled 4f states too high, so the real gap may be much wider than r²SCAN's.", "With spin–orbit coupling a gap in r²SCAN is usually too narrow, so it needn't be nearer the real one than the gap without."], "caution": "Some of these results are doubtful; see the notes after them.", "structure": {"cell": {"a": 6.287, "c": 11.758}, "sites": [["Li", "2c", "1/3", "2/3", 0.25], ["Yb", "2b", 0, 0, 0], ["Al", "2d", "2/3", "1/3", 0.25], ["Cl", "12i", 0.0227, 0.3684, 0.6358]], "relaxed_in": "r²SCAN", "starting_structure": "a calculated one from the Open Quantum Materials Database"}, "values": {"filled_shells": {"Yb 5d": {"electrons_per_atom": 0.8, "centre_eV": -6.26, "lower_mark_eV": -7.7, "upper_mark_eV": -5.0}, "Yb 4f": {"electrons_per_atom": 14.0, "centre_eV": -0.03, "lower_mark_eV": -0.1, "upper_mark_eV": 0.0}, "Al 3p": {"electrons_per_atom": 0.8, "centre_eV": -7.48, "lower_mark_eV": -7.8, "upper_mark_eV": -6.6}, "Cl 3p": {"electrons_per_atom": 5.5, "centre_eV": -5.91, "lower_mark_eV": -7.8, "upper_mark_eV": -4.7}}, "shares_within_0.3_eV_of_the_valence_band_top_percent": {"Yb 4f": 99}, "shares_within_0.3_eV_of_the_conduction_band_bottom_percent": {"Yb 5d": 29, "Cl 3p": 15, "Yb 4f": 1, "Al 3p": 1, "the rest": 54}, "shares_of_the_highest_filled_state_percent": {"Yb 4f": 99, "Cl 3p": 1}, "shares_of_the_lowest_empty_state_percent": {"Yb 5d": 37, "Cl 3p": 13, "the rest": 50}}, "ground_state": {"method": "r²SCAN", "program": "our DFT code", "energy_above_hull_meV_per_atom": 58, "magnetic_order": "none"}, "notes_on_the_results": {"notes": ["The rest of the states lies in shells that aren't named, such as most elements' outer s, or in no orbital, as between the atoms. At the conduction-band bottom it is so large that the named shells are a poor description. Most metals' empty p shells aren't projected on, so their neighbours' counts and shares take in part of that weight."]}, "run_times": {"this_property": ["Our DFT code, r²SCAN single point with density of states (18 atoms, 75 k-points, 500-point k-mesh for the density of states): 26 s on 16 vCPUs (Intel Xeon)."]}}